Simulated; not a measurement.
{"material": "ZnO with Mg on 25% of the cation sites, stress-free", "series": ["ZnO with n Mg on cation sites, in a cell of 48 formula units, stress-free: the number n changes", "Wurtzites with 12 Mg on cation sites, in a cell of 48 formula units, stress-free: the host changes", "ZnO with 12 X on cation sites, in a cell of 48 formula units, stress-free: the element X changes", "ZnO with 12 Mg on cation sites, in a cell of 48 formula units, stress-free: the dopants' arrangement changes"], "method": "Plane-wave PAW DFT in our DFT code, with static nuclei, in a neutral periodic cell of 48 formula units, Zn36Mg12O48. Structures were searched with the learned potential PET-MAD, which also proposed the steps, and relaxed on r²SCAN+rVV10's forces at the k-point (¼, ¼, ¼). Values in r²SCAN, PBEsol and LDA are each relaxed again in that functional, on its own lattice, and HSE06's are single points on the r²SCAN+rVV10 structures. Energies, gaps and charges are taken on four k-points that include Γ, after a search for lower electronic states, which also tries spin in the main method, and in the others if the gap is narrow. A gap is between the last filled and the first empty level there, a defect's included. The smooth cutoff is centred at 570 eV, or 510 eV in HSE06. The cell's size and c/a are free, and it keeps its hexagonal shape. The cations are in one fixed quasi-random arrangement. Coordinations are Hoppe's effective ones, with their weighted bond lengths. The dopants' and vacancies' sites aren't searched again in the reversed state, so it can differ in energy. Uniform reversal is a climbing elastic band on which the columns of atoms along c are held in step. The atoms are otherwise free. A barrier is its top over the starting state. That top wasn't tested for a second unstable direction, so a lower way may lie beside it. The polarisation is half the charge that a reversal moves along c, by Berry phases. Those phases, and the images' and the reversed state's energies, are at (¼, ¼, ¼). The steepest slope is the field along c at which the band's own path would run downhill throughout. Nothing is relaxed in a field, so it only estimates the intrinsic coercive field. Real films switch by nuclei and moving walls, at lower fields. The free path holds no atoms, and its barrier depends on the cell's size. It was searched with PET-MAD, on which its way between the saddles rests. The other methods have only the saddle that is highest in the main one.", "known_errors": ["The checks against measurements give mean differences, for r²SCAN+rVV10 unless another method is named. Our marks were set beforehand. A value's is in brackets, and changes between compositions or stresses have to be within 50% of their size, with 80% going the right way.", "The polarisation, against the remanent one of AlScN, AlBN, AlYN, AlGdN, GaScN and ZnMgO films: 7% off on 15 values (mark 10%); the changes are 37% off; 6 of 6 go the right way. This met our marks.", "The steepest slope of a uniform reversal's energy against its polarisation, in stress-free cells, against alloy films' coercive fields: 4.0 times as large on 9 values (mark 50%). This missed our marks. In clamped AlScN it's 6 times. Films switch by nuclei and moving walls.", "That slope's relative changes, against those of coercive fields: the changes are 39% off; 12 of 14 go the right way. This met our marks.", "Barriers have no measured values. Other dopants weren't checked, nor the effects of vacancies.", "VASP's r²SCAN+rVV10 differs by 1% on 6 barriers (of 228 meV per formula unit on average).", "In undoped crystals, on 24 barriers (of 409 meV per formula unit on average), the differences from the RPA are 3% for r²SCAN+rVV10, 4% for r²SCAN, 8% for PBEsol, 4% for LDA and 2% for HSE06.", "The free path is searched twice, the second time harder, and the lower sound one is kept. ", "Our DFT code warns that the Berry phases' mesh is coarse, but 2×2×4 k-points changed 7 polarisations by 0.2% at most.", "Another quasi-random arrangement of the dopants changed 12 uniform barriers by 4% on average, and 19 meV per formula unit at most."], "starting_state": {"r²SCAN+rVV10": {"a_A": 3.235, "c_A": 5.169, "c_over_a": 1.598, "mean_u": 0.3821, "least_and_most_buckling_of_a_column_A": [0.6, 0.62], "volume_per_cation_site_A3": 23.42, "by_element": {"Zn": {"coordination": 4.0, "bond_A": 1.97, "bader_charge_e": 1.28}, "Mg": {"coordination": 4.0, "bond_A": 1.96, "bader_charge_e": 1.74}, "O": {"coordination": 4.0, "bond_A": 1.967, "bader_charge_e": -1.39}}}, "gap_eV": {"r²SCAN+rVV10": 1.83, "HSE06": 3.15}}, "uniform_reversal": {"by the layered hexagonal structure": {"motion": "Each buckled layer flattens, and buckles the other way.", "barrier_meV_per_formula_unit": {"r²SCAN+rVV10": 63.9, "r²SCAN": 73.5, "PBEsol": 74.2, "LDA": 72.1, "HSE06": 84.4}, "polarisation_uC_per_cm2": {"r²SCAN+rVV10": 83.3, "r²SCAN": 82.9, "PBEsol": 83.4, "LDA": 85.9}, "steepest_slope_as_a_field_there_and_back_MV_per_cm": {"r²SCAN+rVV10": [13.5, 13.5], "r²SCAN": [14.7, 14.7], "PBEsol": [14.1, 14.2], "LDA": [14.5, 14.6]}, "reversed_state's_energy_meV_per_formula_unit": {"r²SCAN+rVV10": 0.0, "r²SCAN": 0.0, "PBEsol": 0.0, "LDA": 0.0}, "r²SCAN+rVV10": {"anions'_mean_travel_against_the_cations_A": 1.219, "effective_charge_of_an_anion_over_that_travel_e": -2.0, "images": {"charge_switched_uC_per_cm2": [0.0, 6.5, 14.3, 24.6, 38.3, 57.2, 82.9, 109.7, 128.0, 142.1, 152.4, 160.2, 166.7], "energy_meV_per_formula_unit": [0.0, 6.2, 21.1, 39.9, 56.6, 64.0, 59.9, 64.1, 56.9, 39.9, 21.0, 6.1, 0.0], "largest_force_left_eV_per_A": 0.04}}, "top": {"r²SCAN+rVV10": {"a_A": 3.4, "c_A": 4.492, "c_over_a": 1.321, "mean_u": 0.5331, "least_and_most_buckling_of_a_column_A": [-0.15, -0.15], "volume_per_cation_site_A3": 22.48, "by_element": {"Zn": {"coordination": 4.2, "bond_A": 2.004, "bader_charge_e": 1.3}, "Mg": {"coordination": 4.5, "bond_A": 2.013, "bader_charge_e": 1.74}, "O": {"coordination": 4.3, "bond_A": 2.007, "bader_charge_e": -1.41}}}, "gap_eV": {"r²SCAN+rVV10": 1.93, "HSE06": 3.2}}}}, "lowest_free_path_found": {"search": "PET-MAD relaxed 10 paths, towards 1 reversed state. The one that was kept, by its r²SCAN+rVV10 top, began as the route by the layered hexagonal structure, taken by single columns. It has 18 high summits in PET-MAD, of which r²SCAN+rVV10 refined 1.", "barrier_meV_per_formula_unit": {"r²SCAN+rVV10": 61.8, "r²SCAN": 57.7, "PBEsol": 56.0, "LDA": 62.5, "HSE06": 53.0}, "r²SCAN+rVV10": {"barrier_eV_per_cell": 2.97, "barrier_over_the_lowest_uniform_one": 0.97, "columns_at_the_top": {"under a fifth of the way": 18, "on their way": 1, "over four fifths of the way": 5}}, "top": {"r²SCAN+rVV10": {"a_A": 3.263, "c_A": 5.172, "c_over_a": 1.585, "mean_u": 0.438, "least_and_most_buckling_of_a_column_A": [-0.57, 0.62], "volume_per_cation_site_A3": 23.85, "by_element": {"Zn": {"coordination": 3.9, "bond_A": 1.966, "bader_charge_e": 1.28}, "Mg": {"coordination": 4.0, "bond_A": 1.959, "bader_charge_e": 1.74}, "O": {"coordination": 3.9, "bond_A": 1.964, "bader_charge_e": -1.4}}}, "gap_eV": {"r²SCAN+rVV10": 1.85, "HSE06": 3.17}}}, "changes": {"from": "ZnO, stress-free", "the barrier to uniform reversal by the layered hexagonal structure, in meV per formula unit": {"r²SCAN+rVV10": -43.7, "r²SCAN": -45.3, "PBEsol": -47.5, "LDA": -52.3, "HSE06": -46.8, "methods_agree_on_the_sign": "yes"}, "the barrier on the lowest free path found, in meV per formula unit": {"r²SCAN+rVV10": -5.1, "r²SCAN": -4.2, "PBEsol": -3.8, "LDA": -4.7, "HSE06": -2.7, "methods_agree_on_the_sign": "yes"}, "the polarisation that reverses by the layered hexagonal structure, in μC/cm²": {"r²SCAN+rVV10": -2.1, "r²SCAN": -2.0, "PBEsol": -2.2, "LDA": -2.4, "methods_agree_on_the_sign": "yes"}}, "r²SCAN+rVV10_structure_at_the_top_by_the_layered_hexagonal_structure": {"cell_A": [[10.199, 0.0, 0.0], [0.0, 11.777, 0.0], [0.0, 0.0, 8.984]], "fractional_positions": {"Zn": "0.0007 0.9998 0.9604; 0.1659 0.2506 0.9623; 0.9992 0.1668 0.2119; 0.1693 0.4180 0.2138; 0.9999 0.9998 0.4645; 0.1681 0.2495 0.4623; 0.0001 0.1680 0.7128; 0.1653 0.4162 0.7110; 0.9981 0.4983 0.9634; 0.9984 0.6658 0.2102; 0.1657 0.9181 0.2125; 0.0018 0.5003 0.4612; 0.1656 0.7507 0.4553; 0.0013 0.6672 0.7148; 0.1656 0.9144 0.7116; 0.3317 0.1667 0.2060; 0.4986 0.4198 0.2053; 0.4984 0.2509 0.4568; 0.3325 0.5013 0.9540; 0.5018 0.7496 0.9620; 0.4983 0.9149 0.2105; 0.4983 0.7522 0.4623; 0.5025 0.9166 0.7137; 0.8319 0.2505 0.9602; 0.6689 0.1668 0.2119; 0.6665 0.9992 0.4560; 0.8331 0.2476 0.4642; 0.6637 0.1661 0.7123; 0.8333 0.4176 0.7058; 0.6700 0.5025 0.9636; 0.8324 0.7489 0.9604; 0.8365 0.9148 0.2110; 0.6634 0.4975 0.4606; 0.8353 0.7507 0.4643; 0.6671 0.6667 0.7054; 0.8320 0.9178 0.7135", "Mg": "0.1642 0.7507 0.9690; 0.3319 0.9983 0.9590; 0.5019 0.2500 0.9674; 0.3337 0.0012 0.4657; 0.3347 0.1680 0.7180; 0.5028 0.4153 0.7193; 0.3344 0.6653 0.2123; 0.3344 0.4986 0.4705; 0.3318 0.6690 0.7122; 0.6679 0.9991 0.9687; 0.8330 0.4156 0.2190; 0.6663 0.6673 0.2198", "O": "0.9998 0.0008 0.2314; 0.1673 0.2499 0.2272; 0.0014 0.1665 0.4800; 0.1662 0.4157 0.4781; 0.0002 0.0003 0.7264; 0.1664 0.2507 0.7303; 0.9988 0.1670 0.9776; 0.1683 0.4180 0.9796; 0.0012 0.4999 0.2286; 0.1670 0.7493 0.2176; 0.0021 0.6669 0.4811; 0.1672 0.9155 0.4767; 0.9987 0.4994 0.7290; 0.1665 0.7501 0.7400; 0.9977 0.6651 0.9769; 0.1663 0.9178 0.9805; 0.3336 0.0017 0.2320; 0.4985 0.2517 0.2173; 0.3348 0.1676 0.4872; 0.5008 0.4140 0.4900; 0.3328 0.9991 0.7262; 0.5012 0.2495 0.7400; 0.3332 0.1651 0.9701; 0.4995 0.4192 0.9676; 0.3353 0.5001 0.2402; 0.4983 0.7500 0.2301; 0.3311 0.6680 0.4792; 0.5010 0.9183 0.4795; 0.3334 0.5013 0.7176; 0.5013 0.7488 0.7270; 0.3335 0.6660 0.9788; 0.4984 0.9162 0.9776; 0.6671 0.9983 0.2190; 0.8341 0.2489 0.2329; 0.6636 0.1653 0.4758; 0.8333 0.4169 0.4690; 0.6671 0.0006 0.7389; 0.8316 0.2514 0.7245; 0.6683 0.1663 0.9813; 0.8329 0.4154 0.9889; 0.6647 0.4990 0.2280; 0.8346 0.7498 0.2327; 0.6660 0.6660 0.4687; 0.8318 0.9178 0.4798; 0.6696 0.5019 0.7292; 0.8322 0.7499 0.7251; 0.6671 0.6677 0.9896; 0.8355 0.9150 0.9778"}}, "run_times": ["one route's r²SCAN+rVV10 relaxations and elastic bands in our DFT code, with starts and steps from PET-MAD (96 atoms): 634 s on 4 vCPUs (AMD EPYC).", "a search for paths with PET-MAD, and its r²SCAN+rVV10 saddles in our DFT code (96 atoms): 1,760 s on 8 vCPUs (AMD EPYC).", "a search for paths with PET-MAD, and its r²SCAN+rVV10 saddles in our DFT code (96 atoms): 3,159 s on 16 vCPUs (AMD EPYC).", "r²SCAN+rVV10 single points in our DFT code, with a search for lower electronic states and Bader charges (96 atoms): 381 s on 8 vCPUs (AMD EPYC).", "the phases, bands and saddle relaxed again in r²SCAN, in our DFT code, with steps from PET-MAD (96 atoms): 421 s on 4 vCPUs (AMD EPYC).", "r²SCAN single points in our DFT code, with a search for lower electronic states (96 atoms): 102 s on 8 vCPUs (AMD EPYC).", "the phases, bands and saddle relaxed again in PBEsol, in our DFT code, with steps from PET-MAD (96 atoms): 376 s on 4 vCPUs (AMD EPYC).", "PBEsol single points in our DFT code, with a search for lower electronic states (96 atoms): 70 s on 8 vCPUs (AMD EPYC).", "the phases, bands and saddle relaxed again in LDA, in our DFT code, with steps from PET-MAD (96 atoms): 434 s on 4 vCPUs (AMD EPYC).", "LDA single points in our DFT code, with a search for lower electronic states (96 atoms): 67 s on 8 vCPUs (AMD EPYC).", "HSE06 single points in our DFT code, with a search for lower electronic states (96 atoms): 46 s on one H200.", "r²SCAN+rVV10 single points in our DFT code, with a search for lower electronic states and Berry phases (96 atoms): 142 s on 8 vCPUs (AMD EPYC).", "r²SCAN single points in our DFT code, with a search for lower electronic states and Berry phases (96 atoms): 125 s on 8 vCPUs (AMD EPYC).", "PBEsol single points in our DFT code, with a search for lower electronic states and Berry phases (96 atoms): 105 s on 8 vCPUs (AMD EPYC).", "LDA single points in our DFT code, with a search for lower electronic states and Berry phases (96 atoms): 94 s on 8 vCPUs (AMD EPYC)."]}